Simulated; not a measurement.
{"step": "SiCl2N(CH3)2* → SiClN(CH3)2* + Cl*", "face": "Mo₅Si₃(110)", "about": "Part of a network of reactions for the thermal atomic layer deposition of Mo5Si3 on itself. The slab was cut from the crystal at rev-vdW-DF2's lattice (a = 9.661, c = 4.905 Å), and is 6.8 Å thick, with its lowest 39% of atoms held and Si outermost. In rev-vdW-DF2 it had the lowest surface energy of 18 endings of 3 low-index faces that aren't polar, each in its smallest cell, at chemical potentials midway between those of the film's equilibria with its two neighbouring solids. In rev-vdW-DF2's tests of this slab with Cl, CO and an adatom, a finer k-mesh than the energies' moved an energy of adsorption by up to 0.01 eV (0.7%), a wider cell (where the site was the same) by 0.010 eV (0.5%), and more held layers by 0.11 eV (5.8%), where the percentages are of those energies' mean size.", "method": "Plane-wave PAW DFT in our DFT code. rev-vdW-DF2 made the structures and vibrations, from starts that learned potentials proposed, and r²SCAN+rVV10, optB88-vdW and RPBE are single points on those structures. optB88-vdW is close kin to rev-vdW-DF2, so their agreement shows little, and RPBE has no dispersion, so it binds large fragments too weakly. A star marks what is adsorbed. Each fragment is alone in its cell on a clean face, where a film that grows is crowded and rough. Energies are electronic, with no zero-point energy unless they say so. The slab is Mo30Si24, with its lowest 21 atoms held, in a cell of 1.01 nm² by 25 Å, with a dipole correction. Its k-mesh is 2×2 shifted for structures and 3×3 for energies, which are extrapolated from a Gaussian smearing of 0.2 eV. Each energy had a search for lower electronic states. rev-vdW-DF2's also tested for a magnet, and the other methods have spin only where it found one. Wavenumbers are with the slab held still, so by the reduced mass the stretch of a bond to one of its atoms is too low, by up to about half where that atom is much the lighter. Reactants and products are each at their lowest found, and apart, from runs that aren't among those timed here. Atoms count as bonded within 1.22 times the sum of their covalent radii plus 0.1 Å, and hollows of different stacking aren't told apart.", "search": "The learned potential PET-MAD began 18 scans and 40 guesses with the bonds half made, and refined the lowest, which it also tried at 24 other places. Another learned potential climbed from 32 copies of the lowest tops. DFT tried 3 of the lowest paths, and a lower one may exist. Moves between sites and conformers are taken to be faster than the step. One calculator jumped between all these structures, which is the likely cause of any warning on its trajectory's energy.", "known_errors": ["Against 15 barriers of small molecules on Ru, Rh, Ir and NiAl, derived from measurements (three are those of functionals that match molecular beams, one of them RPBE), the mean absolute error was 0.41 eV (46% of the mean size) in rev-vdW-DF2, 0.50 (55%) in r²SCAN+rVV10, 0.35 (39%) in optB88-vdW and 0.16 (18%) in RPBE. On average rev-vdW-DF2 put the 7 from the gas 0.56 eV (77%) too low, the 5 splittings on the surface 0.29 eV (31%) too low and the 3 recombinations 0.28 eV (22%) too high. In rev-vdW-DF2, 29 differences between them of over 0.2 eV (0.87 on average) were 58% off, and 86% had the right sign. So rev-vdW-DF2 missed our pass mark (0.2 eV and 25%, with differences under 50% off and 85% right in sign). RPBE met it. Trends between faces are barely tested. No measured case had a halogen, a precursor or a large ligand, or was on Mo or a silicide.", "A random 162 steps were searched again on PET-MAD alone, about three times as hard and from another seed. In rev-vdW-DF2 its top was over 0.1 eV lower (about 14% of a typical barrier) in 24, and that much higher in 11. Only 10 of the lower ones were converged saddles that lead to the products, and those were at most 0.5 eV lower.", "As a test of the program alone, VASP made r²SCAN+rVV10 single points on the same structures for 1099 steps of smaller fragments without spin. Its barriers differed from our DFT code's by a mean 0.004 eV (0.6% of their mean size), and by at most 0.03."], "outcome": "The top is a saddle that was converged on DFT's forces, with a negative curvature along its mode. DFT relaxations from its two sides gave the structures before and after it. Those could stop at 0.05 eV/Å, so either may be a shelf and no true minimum.", "top_above_the_reactants_eV": {"rev-vdW-DF2": 0.47, "r²SCAN+rVV10": 0.52, "optB88-vdW": 0.5, "RPBE": 0.43, "range": "0.09 eV, 19% of their mean size (0.05 eV without RPBE)"}, "reaction_energy_eV": {"rev-vdW-DF2": -0.5, "r²SCAN+rVV10": -0.5, "optB88-vdW": -0.49, "RPBE": -0.67, "range": "0.18 eV, 33% of their mean size (0.01 eV without RPBE)", "signs": "agree"}, "rates": {"about": "By transition-state theory, at kT/h over the highest in free energy of the top and the two sides, with no tunnelling, diffusion or count of equivalent paths. Where two fragments meet, a constant is per site, and is to be multiplied by both coverages. The adsorbate's atoms vibrate harmonically on a rigid slab, with imaginary modes and those under 50 cm⁻¹ raised to that, which understates the entropy of what is loosely bound.", "°C": [200, 300, 400], "forward": {"rev-vdW-DF2_zero_point_change_to_the_top_eV": -0.03, "rev-vdW-DF2_prefactor_over_the_top_at_300_°C_per_s": "1.1e+13", "log10_rate_constant_per_s": {"rev-vdW-DF2": [8.4, 9.2, 9.9], "r²SCAN+rVV10": [7.8, 8.8, 9.4], "optB88-vdW": [8.0, 8.9, 9.6], "RPBE": [8.8, 9.6, 10.1], "range": [1.0, 0.8, 0.7], "range_without_RPBE": [0.6, 0.4, 0.5]}}, "backward": {"rev-vdW-DF2_zero_point_change_to_the_top_eV": 0.02, "rev-vdW-DF2_prefactor_over_the_top_at_300_°C_per_s": "4.3e+11", "log10_rate_constant_per_s": {"rev-vdW-DF2": [1.1, 2.9, 4.2], "r²SCAN+rVV10": [0.5, 2.4, 3.8], "optB88-vdW": [0.8, 2.7, 4.0], "RPBE": [-0.3, 1.8, 3.2], "range": [1.4, 1.1, 1.0], "range_without_RPBE": [0.6, 0.5, 0.4]}}}, "in_rev-vdW-DF2": {"apart": {"SiCl2N(CH3)2*": "N to 1 Mo; Si to 2 Mo", "SiClN(CH3)2*": "Si to 2 Mo", "Cl*": "Cl to 2 Mo"}, "along_the_path": {"before": {"eV_against_the_top_on_the_structures_mesh": -0.43, "parting_Si10–Cl11_Å": 2.13, "bonded": "N to 1 Mo; Si to 2 Mo"}, "top": {"eV_against_the_top_on_the_structures_mesh": 0.0, "parting_Si10–Cl11_Å": 2.65, "bonded": "N to 1 Mo; Si to 2 Mo; Cl to 1 Si"}, "after": {"eV_against_the_top_on_the_structures_mesh": -0.27, "parting_Si10–Cl11_Å": 3.89, "bonded": "N to 1 Mo; Si to 2 Mo and 1 Si; Cl to 1 Si"}}, "at_the_top": {"bonds_to_the_slab_Å": {"N5–Mo(s)": [2.62], "Si10–Mo(s)": [2.38, 2.97], "Cl11–Si(s)": [2.37]}, "own_bonds_Å": {"C1–N5": 1.48, "N5–C6": 1.48, "N5–Si10": 1.78, "Si10–Cl11": 2.65, "Si10–Cl12": 2.09}, "bader_charge_e": -0.5, "bader_charges_e": {"C1": 0.3, "N5": -1.39, "C6": 0.3, "Si10": 1.56, "Cl11": -0.65, "Cl12": -0.74}, "work_function_eV": {"clean": 4.92, "with_it": 4.46}, "d_band_centre_of_the_bonded_atoms_when_clean_eV": -0.32, "largest_move_of_a_slab_atom_Å": 0.26, "wavenumbers_cm-1": "117i 53 59 81 105 131 153 170 205 212 242 271 305 310 391 406 522 621 909 1009 1068 1100 1123 1215 1383 1406 1412 1428 1432 1446 2907 2926 2969 2986 3005 3038", "structure_Å": "C1 0.00 0.00 2.74; H2 1.00 0.46 2.74; H3 -0.74 0.75 2.43; H4 -0.24 -0.34 3.76; N5 0.01 -1.14 1.80; C6 1.04 -2.11 2.24; H7 0.86 -2.39 3.29; H8 2.04 -1.66 2.15; H9 1.01 -3.02 1.62; Si10 -1.55 -1.86 1.29; Cl11 -1.67 -4.30 2.31; Cl12 -2.95 -1.06 2.62; Mo(s) 0.16 -0.55 -0.75; Mo(s) -1.76 -2.53 -0.97; Si(s) -2.19 -4.88 0.07"}}, "run_times": ["a search for a fragment's poses with the learned potential PET-MAD (66 atoms): 573 s on 16 vCPUs (AMD EPYC).", "a search for a step's saddles with the learned potential PET-MAD (66 atoms): 901 s on 16 vCPUs (Intel Xeon).", "rev-vdW-DF2 search for a saddle and its ends in our DFT code, with the learned potential PET-MAD choosing the steps (66 atoms): 805 s on 16 vCPUs (AMD EPYC).", "rev-vdW-DF2 relaxation of a slab in our DFT code (54 atoms): 20 s on 16 vCPUs (AMD EPYC).", "rev-vdW-DF2 single point on a slab in our DFT code, with a search for lower electronic states, 3 runs (54 to 66 atoms): 17 to 277 s each on 16 vCPUs (AMD EPYC, Intel Xeon).", "r²SCAN+rVV10 single point on a slab in our DFT code, with a search for lower electronic states, 2 runs (54 to 66 atoms): 51 to 196 s each on 16 vCPUs (AMD EPYC, Intel Xeon).", "optB88-vdW single point on a slab in our DFT code, with a search for lower electronic states, 2 runs (54 to 66 atoms): 41 to 51 s each on 16 vCPUs (Intel Xeon).", "RPBE single point on a slab in our DFT code, with a search for lower electronic states, 2 runs (54 to 66 atoms): 29 to 41 s each on 16 vCPUs (AMD EPYC, Intel Xeon).", "searches for saddles and their ends with a learned potential, and not DFT (66 atoms): 25 s on one shared H100.", "rev-vdW-DF2 force constants of an adsorbate by finite differences in our DFT code, 2 runs (66 atoms): 546 to 644 s each on 16 vCPUs (AMD EPYC, Intel Xeon)."]}